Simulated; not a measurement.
{"subject": "Diffusion of one Ti adatom on Mo(110)", "series": ["Adatoms on Mo(110), in which the adatom changes", "Ti adatoms on metals' bcc (110) faces, in which the substrate's metal changes"], "substrate": "The cell has Mo₆₄ and one adatom, in 10.89 × 10.89 Å at 109°, and is 22.2 Å high. It was cut from the bcc crystal (a = 3.143 Å in r²SCAN+rVV10), with close-packed rows along x, and its lowest 32 atoms are held. The clean slab was relaxed in each semilocal method, also from one random shake, which found nothing lower by over 0.02 eV. No other reconstruction was tried, whatever the real face does.", "method": {"r²SCAN+rVV10": "Plane-wave PAW in the DFT code, with a cutoff of 450 eV (the middle of a smooth one), 3 × 3 k-points centred on Γ, Gaussian smearing of 0.15 eV extrapolated to zero, and a dipole correction. Spin is collinear, with a free moment. Each site and saddle is converged to 0.03 eV/Å on DFT's own forces, and each saddle's DFT curvature along its path is negative or nearly zero, unless a doubt says otherwise. Forces had an SCF tolerance of 1e-6 eV an atom, which is looser than the default. Each energy had the default, and the program's search for lower electronic states.", "PBEsol": "Converged in the same way at its own lattice constant (-0.4%), with a cutoff of 420 eV. Its points began at r²SCAN+rVV10's, and it had no search of its own for other sites or paths.", "RPBE": "Converged in the same way at its own lattice constant (+1.0%), with a cutoff of 420 eV. Its points began at r²SCAN+rVV10's, and it had no search of its own for other sites or paths.", "search": "The learned potential PET-MAD-S v1.6.0 and then PET-OMAD-S v1.0.0, corrected to this case's 12 r²SCAN+rVV10 points, proposed the structures. From 6 unlike places it found 1 site and traced 2 paths between sites, and 2 exchanges with one surface atom, of which DFT followed the lowest if it came within about 0.6 eV of the hops. Every energy here is DFT's, but which sites a saddle joins, and the stability of each point in other directions, rest on that corrected potential. An exchange that DFT didn't follow can still end far below the adatom's lowest site.", "left_out": "The energies have no zero-point or thermal part, and no spin–orbit coupling. The cell is neutral, and the surface has no defects but those named."}, "known_errors": ["Against 87 measured barriers on flat faces, mostly of metals, r²SCAN+rVV10's median error is 26% (0.08 eV), more often too high than too low, which misses our mark of 20%. Between cases that share an adatom or a substrate and differ by over 0.1 eV, it has the right order in 169 of 186 pairs, with a mean error of 47% of the mean difference. The measurements have errors too, and those of different laboratories sometimes differ severalfold. On the 67 that all three have, the median errors are 25% in r²SCAN+rVV10, 26% in PBEsol and 19% in RPBE.", "Against 26 measured adsorption energies of metal atoms, nearly all on metals, r²SCAN+rVV10's median error is 26% (0.53 eV; always guessing the measured median gives 15%), and it binds too strongly in 21. That misses our mark of 10%.", "A harder search from other starts, begun on another potential, was made for 24 random cases of this sort. It changed none of 31 barriers by over 0.03 eV, and 2 more had a value in only one of the searches. Rearranged structures are only met by chance, and it met one over 0.1 eV below the usual search's lowest in 1 of those cases. In one its lowest site was 1.6 eV (20%) higher.", "In 15 random cases on flat metals, two more layers with a finer k-mesh and more vacuum changed barriers by a mean of 0.01 eV (2% of their mean size) and at most 0.03 eV, and adsorption energies by a mean of 0.04 eV (1% or less of their mean size) and at most 0.14 eV. In 1 case the larger cell gave no barrier. In one more the two cells' lowest sites were unlike structures, 2.8 eV apart.", "In 11 random cases on flat metals, a wider cell changed barriers by a mean of 0.01 eV (3% of their mean size) and at most 0.07 eV, and adsorption energies by a mean of 0.04 eV (1% of their mean size) and at most 0.11 eV. In one more the two cells' lowest sites were unlike structures, 1.1 eV apart."], "meanings": "An adsorption energy is from the clean slab and the free atom, and is negative where the atom binds. A barrier for hopping is the highest saddle on the lowest route that was found from the adatom's lowest site to a copy of it, less that site's energy. A structure counts as rearranged, and not as a site, if an atom of the slab has left its place, or if the adatom lies over 2 Å below where it would touch the slab from above (by covalent radii).", "energies_eV": {"barrier for hopping, in the easiest direction": {"r²SCAN+rVV10": 0.369, "PBEsol": 0.314, "RPBE": 0.33}, "adsorption energy": {"r²SCAN+rVV10": -4.829, "PBEsol": -5.622, "RPBE": -4.655}}, "agreement_between_methods": ["The barrier for hopping spans 0.055 eV among these 3 methods, or 16% of their mean size.", "The adsorption energy spans 0.967 eV among these 3 methods, or 19% of their mean size.", "They agree on the sign of each energy that more than one of them gives."], "rates_per_second": {"about": "At 25, 100, 250 and 400 °C, for crossing one copy of that saddle from the site that its barrier counts from, by transition-state theory with no tunnelling or recrossing. Every method takes r²SCAN+rVV10's prefactors, which treat the adatom alone, on a held slab, as a quantum harmonic oscillator. The prefactors haven't been checked against measurements, and an error of 0.1 eV in a barrier changes a rate 49-fold at 25 °C and 5.6-fold at 400 °C.", "hopping, in the easiest direction": {"prefactor": "3.1e12, 3.1e12, 3.1e12, 3.1e12 (from vibrations of 2.5, 3.8 and 7.1 THz at the site, and 3.4 and 6.7 THz across the saddle)", "r²SCAN+rVV10": "1.8e6, 3.2e7, 8.5e8, 5.3e9", "PBEsol": "1.5e7, 1.8e8, 2.9e9, 1.4e10", "RPBE": "8.2e6, 1.1e8, 2.0e9, 1.0e10", "fastest_over_slowest": "8.5, 5.5, 3.4, 2.6"}}, "routes_in_r²SCAN+rVV10": {"barrier for hopping, in the easiest direction": "Routes of this height span the whole plane. On the corrected potential one of them has 1 move, of 2.7 Å, and advances by (0.9, -2.6) Å."}, "sites_and_saddles_in_r²SCAN+rVV10": {"lowest site": {"place": "a long bridge (the lattice's own site)", "nearest_neighbours_A": "2 Mo at 2.53, 2 Mo at 2.89", "height_over_the_clean_slab's_outermost_atom_A": 1.96, "most_displaced_atom_of_the_slab": "Mo, by 0.08 Å", "adatom's_Bader_charge_e": 0.76, "adatom's_Hirshfeld_moment_muB": 1.17, "cell's_moment_muB": 1.25, "change_in_the_work_function_eV": -0.67, "atoms_around_the_adatom_A": "Ti 0.00 0.00 0.00; Mo 0.91 1.29 -1.97; Mo -0.91 -1.29 -1.97; Mo 1.79 -1.26 -1.89; Mo -1.78 1.27 -1.89; Mo 0.00 0.00 -4.13"}, "saddle of the hop": {"energy_over_the_lowest_site_eV": 0.369, "place": "a short bridge", "nearest_neighbours_A": "2 Mo at 2.47", "height_over_the_clean_slab's_outermost_atom_A": 1.98, "most_displaced_atom_of_the_slab": "Mo, by 0.09 Å", "adatom's_Bader_charge_e": 0.77, "adatom's_Hirshfeld_moment_muB": 1.19, "cell's_moment_muB": 1.23, "change_in_the_work_function_eV": -0.65, "adatom's_rough_share_of_the_motion_along_the_path": 0.97, "atoms_around_the_adatom_A": "Ti 0.00 0.00 0.00; Mo 1.43 0.04 -2.01; Mo -1.43 -0.04 -2.01; Mo 0.43 2.51 -1.91; Mo -0.43 -2.51 -1.91; Mo -2.27 2.54 -1.93; Mo 2.26 -2.55 -1.93"}}, "clean_surface": {"work_function_eV": {"r²SCAN+rVV10": 4.75, "PBEsol": 4.72, "RPBE": 4.43}, "top_layer's_d_band_centre_from_the_Fermi_level_eV": {"r²SCAN+rVV10": {"Mo": -0.22}}}, "free_atom": {"moment_muB": {"r²SCAN+rVV10": 4.0, "PBEsol": 4.0, "RPBE": 3.7}, "note": "Each is that method's lowest state, while the real atom has 2 unpaired electrons (by ASE's table)."}, "run_times": ["r²SCAN+rVV10 relaxation of a bulk metal in the DFT code (1 atoms): 9 s on 8 vCPUs (AMD EPYC).", "r²SCAN+rVV10 relaxation of a clean slab (64 atoms): 388 s on 16 vCPUs (AMD EPYC).", "search for sites and paths on the learned potential PET-MAD-S v1.6.0 (65 atoms): 321 s on 8 vCPUs (AMD EPYC).", "r²SCAN+rVV10 single points that steer the search in the DFT code, 3 runs (65 atoms): 167 to 585 s each on 16 vCPUs (AMD EPYC, Intel Xeon).", "search for sites and paths on the learned potential PET-OMAD-S v1.0.0, corrected to the DFT points so far, 2 runs (65 atoms): 140 to 216 s each on 8 vCPUs (AMD EPYC, Intel Xeon).", "r²SCAN+rVV10 points that settle a minimum, and its search for lower states, in the DFT code (65 atoms): 1,030 s on 16 vCPUs (Intel Xeon Platinum 8375C).", "r²SCAN+rVV10 points that settle a saddle, and its search for lower states, in the DFT code (65 atoms): 776 s on 16 vCPUs (AMD EPYC).", "r²SCAN+rVV10 single point of a clean slab, with the search for lower states, in the DFT code (64 atoms): 391 s on 16 vCPUs (AMD EPYC).", "r²SCAN+rVV10 states of a free atom in the DFT code (1 atoms): 146 s on 8 vCPUs (AMD EPYC).", "r²SCAN+rVV10 single points for the adatom's vibrations in the DFT code, 2 runs (65 atoms): 924 to 1,158 s each on 16 vCPUs (AMD EPYC 9755, Intel Xeon 6975P-C).", "PBEsol relaxation of a bulk metal in the DFT code (1 atoms): 7 s on 8 vCPUs (AMD EPYC).", "PBEsol relaxation of a clean slab, 2 runs (64 atoms): 19 to 195 s each on 16 vCPUs (AMD EPYC).", "PBEsol single point of a clean slab, with the search for lower states, in the DFT code (64 atoms): 199 s on 16 vCPUs (AMD EPYC).", "PBEsol states of a free atom in the DFT code (1 atoms): 24 s on 8 vCPUs (AMD EPYC).", "PBEsol points that settle a minimum, and its search for lower states, in the DFT code (65 atoms): 301 s on 16 vCPUs (Intel Xeon).", "PBEsol points that settle a saddle, and its search for lower states, in the DFT code (65 atoms): 826 s on 16 vCPUs (Intel Xeon).", "RPBE relaxation of a bulk metal in the DFT code (1 atoms): 7 s on 8 vCPUs (AMD EPYC).", "RPBE relaxation of a clean slab, 2 runs (64 atoms): 21 to 323 s each on 16 vCPUs (AMD EPYC).", "RPBE single point of a clean slab, with the search for lower states, in the DFT code (64 atoms): 215 s on 16 vCPUs (AMD EPYC).", "RPBE states of a free atom in the DFT code (1 atoms): 65 s on 8 vCPUs (AMD EPYC).", "RPBE points that settle a minimum, and its search for lower states, in the DFT code (65 atoms): 210 s on 16 vCPUs (AMD EPYC).", "RPBE points that settle a saddle, and its search for lower states, in the DFT code (65 atoms): 1,129 s on 16 vCPUs (Intel Xeon)."]}